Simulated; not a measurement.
{"formula": "MgSnN2", "space_group": "I-42d", "property": "point defect", "of": {"defect": "interstitial N"}, "method": {"name": "r²SCAN supercell at one k-point, searched from several starting structures in PBEsol, relaxed in VASP, given its energies by single points in our DFT code, corrected for its size, and set against HSE06's band edges", "program": "VASP 6.6.1 for the supercells' structures, with our DFT code for their energies, our DFT code for the band edges and the permittivity, and pydefect 0.10.1 for the correction", "known_error": "This sort of defect wasn't checked systematically, but donors' levels deeper than 0.1 eV were 0.4 eV from measured ones on average, and anion vacancies' 0.6 eV; formation energies were 0.5 eV off for Schottky and Frenkel pairs, nearly all in halides, and a like calculation of neutral oxygen vacancies was 0.8 eV off. All those tests but the oxygen vacancies' had VASP's energies for the supercells, and not our DFT code's. The cells weren't relaxed again in our DFT code, which would usually change the energies only slightly. A capture's relaxation and emission peak are more sensitive to that."}, "notes": ["Charges from +3 to −3 were calculated, in a supercell of 64 atoms whose images lie 9.7 Å apart. There, at one mean-value k-point, away from Γ, VASP relaxed 25 defect structures with PBEsol, and then, with r²SCAN, the best at each charge that the defect held. A relaxation stops, often at its first step in the second functional, once it is predicted to gain under 4 meV more in the first or 8 meV in the second, and that gain is counted. One that runs out of steps may have up to 50 meV left. The size correction (after Kumagai and Oba) uses a static permittivity of 9.3 to 10.2 by axis.", "The remaining notes are on the crystal's structure and ground state.", "The gap in r²SCAN is typically 20 to 30% too narrow, by our tests."], "caution": "Some of these results are doubtful; see the notes after them.", "values": {"host_band_gap_eV": 2.18, "stable_charges": [2, 1, 0], "transition_levels": [{"charges": "+2/+1", "above_valence_band_eV": 0.65, "below_conduction_band_eV": 1.52}, {"charges": "+1/0", "above_valence_band_eV": 1.84, "below_conduction_band_eV": 0.33}], "formation_energy_with_fermi_level_at_valence_band_top_eV": {"+3": 1.67, "+2": 1.3, "+1": 1.95, "0": 3.8, "-1": 6.47}, "formation_energy_with_fermi_level_in_mid_gap_eV": 3.04, "growth_for_these_energies": {"chemical_potentials_from_elements_at_0_K_eV": {"N": -0.29}, "in_equilibrium_with": ["elemental Sn", "solid Mg₃N₂ from the Materials Project"]}, "unpaired_electrons": {"+2": 1, "+1": 2, "0": 1}, "capture_of_a_carrier": {"charge_before": 2, "captures": "electron", "zero_phonon_line_eV": 1.52, "relaxation_energy_eV": 0.78, "mean_phonon_energy_meV": 136, "huang_rhys_factor": null, "classical_barrier_to_nonradiative_capture_eV": 0.17, "emission_peak_if_radiative_eV": null, "emission_width_at_300_K_eV": null}}, "structure": {"cell": {"a": 4.83, "c": 9.564}, "sites": [["Mg", "4a", 0, 0, 0], ["Sn", "4b", 0, 0, 0.5], ["N", "8d", 0.254, 0.25, 0.125]], "relaxed_in": "r²SCAN", "starting_structure": "a calculated one from the Open Quantum Materials Database"}, "ground_state": {"method": "r²SCAN", "program": "our DFT code", "energy_above_hull_meV_per_atom": 21, "magnetic_order": "none"}, "notes_on_the_results": {"notes": ["Aligned by the mean electrostatic potential, HSE06's valence-band top lies 0.54 eV below r²SCAN's, and its conduction-band bottom 0.12 eV above r²SCAN's, whose gap is 1.51 eV with the supercell's settings. These values leave out spin–orbit coupling, which hardly changes the ground state's gap. Unless it is said below, a deep level stays put while those edges move, so its depth changes by that edge's shift.", "The formation energies and levels are from single points in our DFT code with r²SCAN, at the same k-point, on the structures that VASP relaxed: the perfect cell's and the defect's at charges of +3, +2, +1, 0, −1, −2 and −3. The elements' energies are our DFT code's too, as the chemical potentials are. The structures, the spins, the orbitals that decide which states count and the relaxation that follows a capture are VASP's. So are r²SCAN's own gap and band edges above.", "At a charge of 0, with one unpaired electron and 88% of the atoms' spin on two N, it has 1 N at 1.37 Å, and one N atom has moved 0.7 Å away from it. At a charge of +1, with two unpaired electrons and 77% of the atoms' spin on two N, it has 1 N at 1.30 Å. At a charge of +2, with one unpaired electron and 70% of the atoms' spin on two N, it has 1 N at 1.19 Å.", "At a charge of +3 it or the atoms near it can rearrange, but the best such structure that was found misses being stable by 0.37 eV where it comes nearest: it has 2 N at 1.34 Å, and one N atom has moved 1.0 Å towards it.", "By these energies the crystal can't form from N₂ at 1000 K and 1 bar (−1.03 eV for N), so the growth that needs the least of that gas is taken, whether or not it is the best. From its element at 0 K, whatever else that would form, it costs 0.29 eV less.", "At a charge of +2 the defect can capture an electron from the conduction-band bottom, which frees 1.52 eV. The atoms then move, by 2.0 amu^½ Å in mass-weighted distance, and give 0.78 eV to phonons, so the emission peaks at 0.74 eV. Of that relaxation, 0.13 eV is the correction for the cell's size, mostly for the ions' polarisation beyond it. The motion and its forces are only those within the cell. By the forces that set off that motion, the phonons' mean energy is 136 meV, and so the Huang–Rhys factor is 5.7. That makes the band 0.77 eV wide at half its height in the cold, and 0.77 eV at 300 K. The two states' parabolas cross 0.17 eV up, which is the classical barrier to capture without light. Any error in HSE06's gap passes into these energies. Stiff modes rule the phonons' mean energy, and far softer ones the atoms' motion, so that Huang–Rhys factor can't be trusted. By these energies so much of what the capture frees goes to phonons that it would hardly give light, so its peak and width are only for information. In our tests in GaN, this method's emission peaks were 0.15 to 0.9 eV too low.", "With the Fermi level at the valence-band top, the formation energy is 10.96 eV at a charge of −2 and 14.55 eV at −3. By these runs those charges are never stable, and in a larger cell the defect may not keep them.", "The size correction reaches 2.0 eV, so the energy at a charge of +3 is less sure. Each charge's spin was chosen at a k-point that splits degenerate levels, and in PBEsol unless another came close there, so a higher one may be the true one. Only its likeliest places were calculated, so a lower one may have been missed. Only the nearest neighbours are listed, so longer bonds may be left out.", "The remaining notes are on the crystal's structure and ground state.", "The crystal lies 21 meV per atom above another structure of this formula, one from the Materials Project in space group Pna2_1."]}, "run_times": {"this_property": ["Our DFT code, HSE06 single point (8 atoms, 147 k-points): 7.6 min on 16 vCPUs (AMD EPYC).", "Our DFT code, r²SCAN single point with band energies (8 atoms, 6×6×6 k-mesh, bands at 4 k-points): 8 s on 4 vCPUs (AMD EPYC).", "Our DFT code, r²SCAN DFPT Γ-point phonons, permittivity and Born charges with their ground state (8 atoms, 200 k-points, further k-points of its own for the field's response): 28 s on 16 vCPUs (AMD EPYC).", "pydefect, finite-size charge corrections, 31 runs: 2 to 4 s each on 4 vCPUs, summing to 67 s.", "Our DFT code, r²SCAN single point, 8 runs (1 k-point): from 35 s (65 atoms, charged cell) to 1.8 min (65 atoms, spin-polarised, charged cell) on 4 vCPUs (Intel Xeon), summing to 7.9 min.", "Its runs, timed or not, include those on the perfect crystal, and any on an element, but not those behind its hull of competing phases."]}}